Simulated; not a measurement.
{"material": "amorphous Sn₆₅Ge₂₂Zn₁₃ oxide", "nominal_atomic_percent": {"Ge": 7.67, "O": 65.16, "Sn": 22.65, "Zn": 4.53}, "how_its_cells_were_made": "The learned potential PET-MAD-S 1.6 cooled 6 melts of about 101 atoms (starting temperature 3300 to 3600 K) at 73 to 80 K/ps, with its pressure corrected to DFT's, to 45% of their starting temperature, and then to 300 K in a few ps. VASP, in r²SCAN+rVV10 without spin, then relaxed each glass's atoms and volume at 0 K. Springs kept the hot anions from pairing. So fast a quench leaves more disorder than a real glass has, and the composition may really crystallise or unmix.", "cell": "Number 2 of 6. One cell's values scatter about the glass's.", "atoms_in_the_cell": {"Ge": 7, "O": 63, "Sn": 22, "Zn": 5}, "structure": {"method": "A learned potential's quench, last relaxed in r²SCAN+rVV10 by our DFT code.", "cubic_cell_side_angstrom": 10.777, "positions_angstrom": {"Ge": [[1.76, 9.93, 0.65], [6.56, 8.75, 10.33], [9.65, 9.03, 3.99], [6.75, 2.31, 2.38], [7.31, 6.47, 1.11], [10.24, 8.68, 7.12], [1.06, 2.18, 6.66]], "O": [[5.45, 1.74, 1.26], [4.53, 5.86, 1.59], [2.84, 4.06, 3.03], [2.56, 7.15, 2.56], [10.05, 2.17, 6.43], [3.25, 8.2, 5.53], [5.81, 0.16, 4.4], [7.89, 2.32, 5.02], [8.94, 6.41, 1.82], [0.55, 2.37, 3.02], [9.53, 9.7, 10.67], [7.12, 0.42, 6.88], [5.55, 2.97, 3.47], [6.7, 5.21, 0.09], [2.7, 1.57, 0.78], [8.03, 9.36, 4.88], [0.0, 8.07, 2.98], [3.42, 8.66, 8.64], [3.97, 10.74, 6.66], [0.62, 5.05, 2.11], [10.66, 8.3, 5.41], [6.58, 9.65, 8.86], [7.14, 4.87, 6.27], [4.31, 0.98, 9.31], [3.45, 9.57, 1.05], [4.3, 5.45, 6.08], [0.76, 4.01, 7.44], [7.81, 3.45, 1.64], [1.3, 0.64, 5.8], [10.06, 10.77, 4.17], [1.99, 3.19, 5.47], [0.02, 6.5, 9.21], [0.94, 8.94, 7.96], [9.62, 1.98, 0.34], [5.32, 6.22, 8.44], [3.54, 3.95, 8.23], [9.37, 4.64, 10.69], [6.55, 10.04, 0.81], [3.77, 3.84, 0.42], [7.92, 7.66, 10.64], [2.12, 9.62, 3.89], [1.73, 10.64, 9.86], [2.37, 6.57, 7.57], [2.74, 6.23, 10.43], [7.7, 0.8, 2.5], [5.77, 8.35, 6.29], [1.55, 5.79, 4.99], [5.35, 2.52, 6.8], [1.01, 8.3, 0.33], [1.93, 1.65, 8.11], [3.26, 1.1, 3.61], [4.86, 9.01, 3.29], [8.65, 9.17, 2.45], [1.15, 3.46, 10.29], [9.41, 10.23, 7.09], [6.48, 7.53, 2.25], [7.42, 1.43, 9.89], [0.73, 10.77, 1.78], [6.19, 3.38, 9.03], [8.92, 3.84, 8.27], [5.14, 7.83, 10.67], [8.78, 7.77, 7.47], [9.84, 4.46, 4.57]], "Sn": [[8.86, 0.72, 5.66], [0.94, 4.15, 3.91], [7.83, 3.5, 10.2], [2.94, 2.7, 9.72], [8.79, 3.86, 6.14], [1.24, 0.63, 3.74], [10.63, 4.54, 9.17], [3.95, 10.09, 4.78], [6.04, 1.38, 8.33], [2.47, 4.83, 6.66], [3.82, 2.52, 2.25], [2.63, 10.46, 8.08], [7.36, 9.13, 7.05], [4.25, 7.38, 7.12], [4.37, 7.8, 1.8], [2.57, 5.34, 1.44], [1.69, 7.68, 4.3], [6.77, 9.66, 3.09], [8.48, 0.42, 0.55], [9.84, 8.1, 1.05], [5.55, 4.48, 7.39], [1.74, 7.48, 9.26]], "Zn": [[4.78, 5.67, 10.29], [4.58, 0.23, 0.37], [5.9, 1.95, 5.12], [9.56, 4.49, 1.84], [0.64, 2.02, 0.96]]}}, "density": {"method": "The volume that VASP's r²SCAN+rVV10 gave after the learned potential's quench.", "known_error": "It was 4% from the measured density (root mean square) in 45 oxide glasses and dense films.", "g_per_cm3": 5.91}, "thermal_conductivity": {"method": "Calculated by the harmonic theory of Allen and Feldman, in r²SCAN+rVV10 without spin, by our plane-wave PAW DFT code. That relaxed the cell's atoms again at its volume, to 0.003 eV/Å, and found its force constants by perturbation theory, at 500 eV and Γ. They were interpolated to 4×4×4 wavevectors, with the long-ranged forces of the Born charges. A mode's diffusivity sums its couplings to the others by the heat flux, and we gave that sum's delta function a Gaussian's standard deviation of 1.1 meV, which is four spacings of the lower half of the modes. The modes have Bose–Einstein statistics, and the structure is frozen at every temperature. Anharmonicity, the long free paths of sound waves, any electrons' heat and a film's interfaces are left out.", "known_error": "It usually reads low, and it failed its check on films. For about 55 bulk oxide glasses at room temperature, it gave a median 0.8 of the measured value, and 0.65 to 1.1 for eight in ten. About a quarter of those were measured as diffusivities, which we multiplied by our own heat capacities. For 19 oxide and nitride films the median was 0.8 too, but that range was 0.5 to 1.6, and it predicted the changes between one laboratory's films no better than assuming none. In–Zn and In–Ga–Zn oxides read 0.45 to 0.75, and no oxide of Hf or Zr could be checked. Other temperatures are nearly unchecked, and the cold values can be much lower still, as Si₃N₄'s was at 100 K.", "at_300_k_w_per_m_k": 0.708, "along_x_y_and_z_at_300_k_w_per_m_k": [0.757, 0.693, 0.673], "by_temperature_w_per_m_k": {"100 K": 0.39, "150 K": 0.518, "200 K": 0.605, "250 K": 0.665, "300 K": 0.708, "400 K": 0.761, "500 K": 0.79, "600 K": 0.808}}, "dielectric_response": {"method": "Perturbation theory in r²SCAN+rVV10 by our DFT code, on a shifted 2×2×2 mesh, with the ions' part from the harmonic modes at Γ. One soft mode can dominate that part in a cell.", "known_error": "These weren't themselves checked against measurements. In 356 oxide cells both constants were a median 2% above those of a method in VASP, whose static constant erred by about 25% against measured oxides. That one was 1.6 to 1.8 times too high for five of nine films with much La or Zr, and only 0.4 to 0.6 of the four highest measured constants, those of Nb₂O₅, SrTa₂O₆, LaLuO₃ and a bismuth borate.", "electronic_dielectric_constant": 4.0, "static_dielectric_constant": 13.3, "mean_born_charges_e": {"Ge": 3.42, "O": -1.99, "Sn": 4.08, "Zn": 2.29}}, "run_times": ["r²SCAN+rVV10 relaxation, perturbation theory with a field and Allen–Feldman sums in our DFT code (97 atoms): 637 s on 16 vCPUs (AMD EPYC)."]}